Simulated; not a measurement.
{"formula": "BiCuOSe", "space_group": "P4/nmm", "property": "relaxed structure and ground state", "method": {"name": "r²SCAN+D3", "program": "dft", "in_general": "The crystal is relaxed with density functional theory in a plane-wave PAW code, using r²SCAN+D3, with spin. That is r²SCAN, a meta-GGA functional, with the D3(BJ) correction for dispersion forces. DFT starts from a learned potential's guess (PET-MAD or PET-OMat) where that lies near the starting structure, and from the starting structure too where the guess goes far. A few collinear magnetic orders are tried wherever a moment survives, and the relaxation keeps the starting symmetry unless such an order lowers it. All this is at 0 K, for perfectly ordered crystals, without zero-point energy, spin–orbit coupling or a Hubbard U. D3 adds an attraction between pairs of atoms, whose strength goes by their elements and their numbers of neighbours. It is used with Becke–Johnson damping and without its three-body term. D4 has one, but its pair terms differ too, since they depend on charges and have other fitted numbers. In the binding between layers, chains or molecules, that difference outweighed the triples in about half of 38 crystals that we compared. For some elements the pairs' strength can change abruptly with the number of neighbours, which put steps of up to 75 meV per atom in the energies of their measured crystals as we scaled the cells. Such steps turned up with Cr, Mn, Fe, Co, Ni, Ge, Mo, Tc, Ru, Pd, In, Sn, W, Re, Tl and Pb, though seldom with some of them.", "caveats": ["Spin–orbit coupling, which is left out, may narrow or close this gap. In our tests on 266 insulators with bismuth, pooled over methods from PBE and r²SCAN to hybrids and G₀W₀, it took 0.45 eV off the gap in the median, and up to 1.7."]}, "values": {"volume_Å3_per_atom": 16.98, "density_g_per_cm3": 8.99, "formation_energy_eV_per_atom": -0.747, "band_gap_eV": 0.63, "least_direct_gap_eV": 0.74, "magnetic_order": "none"}, "structure": {"origin_choice": 2, "cell": {"a": 3.898, "c": 8.941}, "sites": [["Bi", "2c", 0.25, 0.25, 0.3597], ["Cu", "2a", 0.75, 0.25, 0], ["O", "2b", 0.75, 0.25, 0.5], ["Se", "2c", 0.25, 0.25, 0.8266]], "relaxed_in": "r²SCAN+D3", "starting_structure": "a calculated one from the Materials Project", "before_relaxation": {"space_group": "P4/nmm", "origin_choice": 2, "cell": {"a": 3.95, "c": 9.068}, "sites": [["Bi", "2c", 0.25, 0.25, 0.3602], ["Cu", "2a", 0.75, 0.25, 0], ["O", "2b", 0.75, 0.25, 0.5], ["Se", "2c", 0.25, 0.25, 0.8272]]}}, "notes_on_the_results": {"notes": ["Relaxed BiCuOSe: space group P4/nmm, 8 atoms in the primitive cell, 16.98 Å³ per atom, 8.99 g/cm³", "Neighbours: Bi has 4 O at 2.32 Å and 4 Se at 3.22 Å. Cu has 4 Se at 2.49 Å and 4 Cu at 2.76 Å [CuSe₄ tetrahedron, angles 103 to 113°]. O has 4 Bi at 2.32 Å. Se has 4 Cu at 2.49 Å and 4 Bi at 3.22 Å. The shortest Bi–Bi distance is 3.73 Å and Bi–Cu 3.76 Å.", "Formation energy: −0.747 eV per atom, from rhombohedral Bi (space group R-3m), fcc Cu (space group Fm-3m), O₂ molecules and trigonal Se (space group P3_121).", "Magnetism: no moments survive from a start with parallel spins.", "Band gap (r²SCAN+D3): 0.63 eV, indirect, from a point near k = (0.19, 0.17, 0.01) to Z. The least direct gap is 0.74 eV, at Z. Spin–orbit coupling, which is left out, may narrow or close this gap. In our tests on 266 insulators with bismuth, pooled over methods from PBE and r²SCAN to hybrids and G₀W₀, it took 0.45 eV off the gap in the median, and up to 1.7. Here k is in the reciprocal axes of the conventional cell."]}, "run_times": {"this_calculation": ["r²SCAN+D3 single point, 2 runs (8 atoms): 8 s (64 k-points, spin-polarised) and 13 s (512 k-points) on 4 vCPUs (AMD EPYC).", "r²SCAN+D3 relaxation, 2 runs (8 atoms): 17 s (128 k-points, 7 steps) and 22 s (294 k-points, 5 steps) on 4 vCPUs (AMD EPYC).", "r²SCAN+D3 single point with band energies, 3 runs (8 atoms, 192 k-points): from 9 s (bands at 21 k-points) to 16 s (bands at 102 k-points) on 4 vCPUs (AMD EPYC), summing to 34 s.", "s-dftd3, D3 dispersion energies at several volumes (8 atoms): 1 s on 4 vCPUs (AMD EPYC).", "Together these used 6.3 vCPU-minutes."]}}